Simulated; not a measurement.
{"step": "MoOCl4* + SiH3* → MoOCl3* + SiH3Cl*", "face": "Mo(110)", "about": "Part of a network of reactions for the thermal atomic layer deposition of Mo on itself. The slab was cut from the crystal at rev-vdW-DF2's lattice (a = 3.149 Å), and is 6.7 Å thick, with its lowest 50% of atoms held. In rev-vdW-DF2's tests of this slab with Cl, CO and an adatom, a finer k-mesh than the energies' moved an energy of adsorption by up to 0.03 eV (1.5%), a wider cell (where the site was the same) by 0.02 eV (0.8%), and more held layers by 0.02 eV (0.9%), where the percentages are of those energies' mean size. ", "method": "Plane-wave PAW DFT in our DFT code. rev-vdW-DF2 made the structures and vibrations, from starts that learned potentials proposed, and r²SCAN+rVV10, optB88-vdW and RPBE are single points on those structures. optB88-vdW is close kin to rev-vdW-DF2, so their agreement shows little, and RPBE has no dispersion, so it binds large fragments too weakly. A star marks what is adsorbed. Each fragment is alone in its cell on a clean face, where a film that grows is crowded and rough. Energies are electronic, with no zero-point energy unless they say so. The slab is Mo64, with its lowest 32 atoms held, in a cell of 1.12 nm² by 25 Å, with a dipole correction. Its k-mesh is 2×2 shifted for structures and 3×3 for energies, which are extrapolated from a Gaussian smearing of 0.2 eV. Each energy had a search for lower electronic states. rev-vdW-DF2's also tested for a magnet, and the other methods have spin only where it found one. Reactants and products are each at their lowest found, and apart, from runs that aren't among those timed here. For a metal complex that any cycle doses, a whole silane, H2, O2, O3 and N2O, that is only among the forms in which it lands from the gas.", "search": "The learned potential PET-MAD began 36 scans and 80 guesses with the bonds half made, and refined the lowest.", "known_errors": ["Against 9 binding energies of H, O and small molecules on Ru, Rh and Ir, derived from measurements, the mean absolute error was 0.33 eV (29% of the mean size) in rev-vdW-DF2, 0.49 (43%) in r²SCAN+rVV10, 0.33 (29%) in optB88-vdW and 0.29 (25%) in RPBE. In rev-vdW-DF2, all of them were too strong. RPBE's error is mostly that of NH₃ and two alkanes, which it binds too weakly or not at all. In rev-vdW-DF2, 7 differences between them of over 0.2 eV (0.61 on average) were 25% off, and 100% had the right sign. So rev-vdW-DF2 missed our pass mark (0.2 eV and 25%, with differences under 50% off and 85% right in sign). Trends between faces are barely tested. No measured case had a halogen, a precursor or a large ligand, or was on Mo or a compound.", "In all 26 whole reactions that were checked against tabulated enthalpies (of metal halides, carbonyls and RuO₄), all four methods put the way from the gaseous precursor to the film too far uphill, by a mean 1.6 to 1.9 eV a molecule (47% to 57% of the mean size). Their spread doesn't show this error, and how it's shared among the steps is unknown.", "A random 162 steps were searched again on PET-MAD alone, about three times as hard and from another seed. In rev-vdW-DF2 its top was over 0.1 eV lower (about 14% of a typical barrier) in 24, and that much higher in 11. Only 10 of the lower ones were converged saddles that lead to the products, and those were at most 0.5 eV lower.", "As a test of the program alone, VASP made r²SCAN+rVV10 single points on the same structures for 1099 steps of smaller fragments without spin. Its barriers differed from our DFT code's by a mean 0.004 eV (0.6% of their mean size), and by at most 0.03."], "outcome": "Its barrier is unknown, which doesn't show that the step is slow. The search with the potential found no path from these reactants to these products.", "reaction_energy_eV": {"rev-vdW-DF2": -0.07, "r²SCAN+rVV10": -0.08, "optB88-vdW": -0.06, "RPBE": -0.15, "range": "0.09 eV, of values near zero (0.02 eV without RPBE)", "signs": "agree"}, "run_times": ["a search for a fragment's poses with the learned potential PET-MAD (70 atoms): 375 s on 16 vCPUs (AMD EPYC).", "a search for a step's saddles with the learned potential PET-MAD (74 atoms): 1,681 s on 16 vCPUs (AMD EPYC)."]}